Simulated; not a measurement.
{"formula": "Sr2Pd4Sb3P", "space_group": "P-4m2", "property": "Bader charges", "method": {"name": "r²SCAN, with Bader's analysis of the density", "program": "our DFT code", "known_error": "In our tests on over 100 crystals, our DFT code's and VASP's mean charges of an element differed by 0.01 e in the median, and by about 0.3 e at most, in perchlorates, where our DFT code's match a calculation with all the electrons."}, "notes": ["Sites are numbered by element in the order of the structure's list, and are given only where an element's atoms differ by 0.05 e or more.", "A Bader charge is not an oxidation state: in a salt it's usually smaller, and in an alloy it also counts how the atoms share the space.", "Our own script averages the atoms' charges, and gives any maximum of the density on a bond between two like atoms of a non-metal or metalloid to those atoms.", "Electrons between the atoms, as in an electride, count as an atom's unless the density has a maximum there.", "The values leave out spin–orbit coupling."], "structure": {"cell": {"a": 4.606, "c": 10.495}, "sites": [["Sr", "2g", 0, 0.5, 0.2549], ["Pd", "1a", 0, 0, 0], ["Pd", "1b", 0.5, 0.5, 0], ["Pd", "2g", 0, 0.5, 0.6145], ["Sb", "1c", 0.5, 0.5, 0.5], ["Sb", "2g", 0, 0.5, 0.8677], ["P", "1d", 0, 0, 0.5]], "relaxed_in": "r²SCAN", "starting_structure": "a calculated one from the Alexandria database"}, "values": {"mean_charges_e": {"Sr": 1.44, "Pd": -0.57, "Sb": -0.03, "P": -0.5}, "charges_of_unlike_sites_e": {"Sb1": 0.13, "Sb2": -0.12}, "mean_basin_volumes_Å3": {"Sr": 19.1, "Pd": 21.6, "Sb": 25.5, "P": 21.5}}, "ground_state": {"method": "r²SCAN", "program": "our DFT code", "energy_above_hull_meV_per_atom": 48, "magnetic_order": "none"}, "run_times": {"this_property": ["Our DFT code, r²SCAN single point with Bader charges (10 atoms, 384 k-points): 39 s on 4 vCPUs (AMD EPYC)."]}}